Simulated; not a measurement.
{"formula": "Rh3InPbS2", "space_group": "R-3m", "property": "optical response and colour of a metal", "method": {"name": "r²SCAN", "program": "dft", "known_error": "In our tests on 21 metals, its reflectance near 633 nm missed the measured one by 4 percentage points in the median, but by 19 to 28 in copper, TiN and AuAl₂, and in an earlier test by 38 in VN."}, "notes": ["The spectrum is that of independent particles, without local fields or spin–orbit coupling. The free electrons' damping isn't calculated, but taken as 0.1 eV. The transitions between bands are smeared by 0.1 eV, and their lifetimes, which would smooth peaks and dips, are left out.", "A reflectance is a flat surface's at normal incidence, and the colour is that of its mirror reflection in daylight. They and ε are means over polarisations. The film is free-standing and has that mean ε, and the sunlight is AM1.5G. The sphere is far smaller than the wavelength, and a value for a range is a mean over photon energy. The dip is the lowest clear local minimum from 390 to 750 nm, and its place is only rough.", "The lowest plasmon is taken as the first energy at which ε₁ rises through zero with an ε₂ under 2, or under 5 if that zero is sharp. The strongest peak of energy loss can lie far higher. Over 8 eV ε₁ often grazes zero, so the plasmon can be many eV wide, and another zero could have counted. Its energy hasn't been tested against measurement."], "caution": "The crystal's structure or ground state is in some doubt; see the notes after the results.", "structure": {"cell": {"a": 5.683, "c": 13.796}, "sites": [["Rh", "9d", 0.5, 0, 0.5], ["In", "3b", 0, 0, 0.5], ["Pb", "3a", 0, 0, 0], ["S", "6c", 0, 0, 0.2829]], "relaxed_in": "r²SCAN", "starting_structure": "a calculated one from the Materials Project"}, "values": {"unscreened_plasma_energy_of_free_electrons_eV": 1.99, "least_unscreened_plasma_energy_over_polarisations_eV": 1.52, "polarisation_of_plasmon_and_onset": "across c", "lowest_plasmon_eV": 14.15, "interband_onset_eV": null, "reflectance_percent": {"450 nm": 37, "550 nm": 45, "633 nm": 56, "650 nm": 58}, "permittivity_at_633_nm": {"ε1": -4.0, "ε2": 16}, "dip_in_reflectance": {"wavelength_nm": 450, "reflectance_percent": 37}, "interband_ε2": {"0.5 eV": 25, "0.75 eV": 39, "1 eV": 27, "1.25 eV": 29, "1.5 eV": 24, "2 eV": 14, "3 eV": 12, "5 eV": 7.6}, "plasmonic_quality_−ε1/ε2_at_633_nm": 0.26, "colour_CIELAB": {"L*": 74, "a*": 4, "b*": 9, "C*": 10}, "sunlight_absorbed_by_an_opaque_piece_percent": 49, "daylight_through_a_10_nm_film_percent": 34, "width_of_hyperbolic_range_eV": 0.0, "absorption_of_a_small_sphere_in_water_um2_per_um3": {"400 to 700 nm": 16, "700 to 1350 nm": 4.2}, "mean_interband_ε2_from_800_to_2500_nm": 29}, "ground_state": {"method": "r²SCAN", "program": "dft", "energy_above_hull_meV_per_atom": 23, "magnetic_order": "none"}, "notes_on_the_results": {"notes": ["The DFT code found the electrons' ground state again for the spectrum, with its own PAW datasets, at the structure that an earlier build had relaxed. The spectrum's ε₁ includes, at each photon energy, the part from the empty bands above those that are summed, and from the atoms' cores where their datasets allow that.", "The free electrons' plasma energy is 1.99 eV (2.2 across c and 1.5 along c). The plasmon is given for light polarised across c, where the crystal conducts best. That polarisation's ε₁ first rises through zero at 0.27 eV, but with an ε₂ of 36 that is too damped to count as a plasmon. The lowest zero that is sharp, or has little loss, is the plasmon at 14.15 eV.", "Up to 8 eV, the mean ε₂ of the transitions between bands has local peaks of 40 at 0.8 eV and 13 at 4.0 eV. For light polarised across c, the ε₂ of the transitions between bands is already over 1 at 0.3 eV, the lowest energy that is looked at, so no onset is given. A clear window, in which it stays under 1 just above the plasmon, is looked for only where the plasmon lies under 5 eV.", "At 633 nm, by axis, ε is −8.8 + 17i across c and 5.4 + 13i along c. Depending on the polarisation, it reflects 63% across c and 42% along c, a contrast of 21 points.", "Between 0.5 and 5 eV, a small sphere of it in water absorbs with its most prominent peak at 2.64 eV, where its cross-section for each volume is 20 μm² per μm³ and ε is 0.49 + 9.8i for the polarisation that absorbs most. By 5 eV that cross-section has risen further, to 75. The sphere's plasmon needs ε₁ near −3.5 and a small ε₂.", "From 5.86 eV to 6.82 eV, ε₁ is negative for one polarisation and positive for another, and that is the widest of several such stretches. But to count as hyperbolic it has to be larger in size than ε₂ in both, and no such range is 0.05 eV wide. Within that stretch it comes nearest at 6.29 eV, where ε is 0.77 + 5.1i across c and −1.3 + 8.2i along c.", "ε₁ only grazes zero at the plasmon of 14.15 eV, so a small change in ε₁ would remove that crossing. At energies just above the plasmon it stays under 0.01, and it turns negative again at 14.18 eV. Its widest positive stretch after that is from 20.86 eV to the spectrum's end, at 24.00 eV.", "The remaining notes are on the crystal's structure and ground state.", "The crystal lies 23 meV per atom above another structure of this formula, one from our own calculations in space group R-3m too but with its atoms arranged differently."]}, "run_times": {"this_property": ["r²SCAN single point with independent-particle optics (7 atoms, 8×8×8 k-mesh, 54 empty bands, k·p interpolation between the k-points): 49 s on 16 vCPUs (Intel Xeon)."]}}